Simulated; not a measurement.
{"formula": "KIn2PaCl8", "space_group": "P2/m", "property": "effective masses", "method": {"name": "r²SCAN+rVV10 without spin–orbit coupling or phonons, as the bare bands' conductivity masses, averaged over each edge's carriers at 300 K", "program": "The DFT code and BoltzTraP2 26.3.1"}, "notes": ["A carrier's mass is the harmonic mean over directions.", "The distance to the next band is the least at one k-point, among the states within 0.1 eV of the edge.", "A density-of-states mass gives the effective density of states at 300 K, and can lie under the conductivity mass where a band isn't parabolic.", "Values are capped at 50 mₑ. A heavier mass is only rough, and the interpolation's noise can make it far too light.", "In reality an actinide's 5f bands are much changed by spin–orbit coupling and by correlation, which are left out, so the figures for any edge that is made of them are only a rough guide.", "Coordinates of k are in the reciprocal axes of the conventional cell.", "The remaining notes are on the crystal's structure and ground state.", "Few compounds of Pa have been made, so a missing competing phase is likelier than usual.", "Where empty 5f levels set the gap, that in r²SCAN+rVV10 can be far narrower than a hybrid functional's, and we haven't tested it against measurement.", "With spin–orbit coupling a gap in r²SCAN+rVV10 is usually too narrow, so it needn't be nearer the real one than the gap without."], "caution": "Some of these results are doubtful; see the notes after them.", "values": {"electron_mass_mₑ": "over 50", "electron_masses_by_direction_mₑ": {"along a": "over 50", "normal to the ab plane": "over 50", "along b": "over 50"}, "electron_density_of_states_mass_mₑ": 24, "effective_density_of_conduction_states_at_300_K_per_cm3": 3e+21, "conduction_bottom_at": "zone-boundary point k = (0.5, 0, −0.5)", "distance_to_the_next_conduction_band_eV": 0.19, "hole_mass_mₑ": 5.6, "hole_masses_by_direction_mₑ": {"normal to the ab plane": 3.1, "along b": 6.2, "along a": 20}, "hole_density_of_states_mass_mₑ": 7.4, "effective_density_of_valence_states_at_300_K_per_cm3": 5.1e+20, "valence_top_at": "near k = (0.3, 0, −0.39)", "distance_to_the_next_valence_band_eV": 0.2}, "structure": {"cell": {"a": 5.894, "b": 9.19, "c": 7.512, "beta": 104.49}, "sites": [["K", "1a", 0, 0, 0], ["In", "2l", 0.5, 0.2265, 0.5], ["Pa", "1b", 0, 0.5, 0], ["Cl", "2m", 0.5014, 0, 0.2534], ["Cl", "2n", 0.4165, 0.5, 0.1946], ["Cl", "4o", 0.0665, 0.2965, 0.7815]], "relaxed_in": "r²SCAN+rVV10", "starting_structure": "a calculated one from the Alexandria database"}, "ground_state": {"method": "r²SCAN+rVV10", "program": "dft", "energy_above_hull_meV_per_atom": 82, "magnetic_order": "none"}, "notes_on_the_results": {"notes": ["Electrons, whose edge lies at the zone-boundary point k = (0.5, 0, −0.5): 85 mₑ along a, 4500 normal to the ab plane and 22000 along b, with a harmonic mean of 250. Their density-of-states mass, with all bands and valleys, is 24.1 mₑ. At the edge's own wavevector, the next band lies 0.27 eV higher. Among the states within 0.1 eV of the edge, that vertical distance falls to about 0.19 eV.", "The valence band comes within 0.02 eV of its top at the zone-boundary point k = (0.5, 0, −0.5) too.", "The gap of these bands, 0.87 eV, is well under HSE06's with spin–orbit coupling, 1.62, so their edges may be other states than the real ones, or have other shapes.", "The remaining notes are on the crystal's structure and ground state.", "The crystal's relaxation moved far from the starting structure.", "The crystal's strongest bonds, judged by their lengths, formed layers before its relaxation, and now form a three-dimensional network."], "on_the_method": {"known_error": "We have no test on bands as narrow as its electrons' and holes', whose masses depend strongly on the functional, and whose real carriers often hop as small polarons."}}, "run_times": {"this_property": ["r²SCAN+rVV10 single point with band energies, 5 runs (12 atoms, 60 k-points): from 12 s (bands at 68 k-points) to 31 s (bands at 320 k-points) on 16 vCPUs (Intel Xeon), summing to 1.7 min.", "r²SCAN+rVV10 single point with band energies (12 atoms, 60 k-points, bands at 1 k-point): 22 s on 4 vCPUs (Intel Xeon).", "BoltzTraP2, band interpolation and Boltzmann transport (12 atoms, 6 bands, 335 irreducible k-points): 3 s on 4 vCPUs (AMD EPYC).", "Together these used 29 vCPU-minutes."]}}